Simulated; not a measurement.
{"formula": "Ag4CuF7", "space_group": "C2/m", "property": "band gap", "method": {"name": "HSE06, without phonons or spin–orbit coupling", "program": "dft", "known_error": "In our tests HSE06 and r²SCAN disagreed on which magnets are half-metals, as on Co₂MnSi and Co₂FeSi, and we have no test of one spin's gap against measurement."}, "notes": ["HSE06 exaggerates a metal's splitting of the spins, and can make a half-metal of one that really has no such gap, or no moments.", "The calculation keeps the crystal's symmetry, so it could miss a gap that needs orbitals or charges to order, or atoms to pair.", "The remaining notes are on the crystal's structure and ground state.", "Without a U, r²SCAN can turn an insulating oxide or halide with moments into a metal.", "r²SCAN can give a metal moments that are too large, or that the real one lacks, and can choose the wrong order."], "caution": "The crystal's structure or ground state is in some doubt; see the notes after the results.", "values": {"band_gap_eV": 0.0, "gap_of_one_spin_eV": 2.75}, "structure": {"cell": {"a": 15.741, "b": 3.869, "c": 5.378, "beta": 101.81}, "sites": [["Ag", "4i", 0.3108, 0, 0.8368], ["Ag", "4i", 0.4085, 0, 0.4137], ["Cu", "2a", 0, 0, 0], ["F", "2b", 0, 0.5, 0], ["F", "4i", 0.1078, 0, 0.8853], ["F", "4i", 0.0659, 0, 0.3392], ["F", "4i", 0.2588, 0, 0.2766]], "relaxed_in": "r²SCAN", "starting_structure": "a calculated one from the Alexandria database"}, "ground_state": {"method": "r²SCAN", "program": "dft", "energy_above_hull_meV_per_atom": 37, "band_gap_eV": 0.0, "magnetic_order": "ferromagnetic", "kind_of_order_is_decided_in_this_method": false}, "notes_on_the_results": {"notes": ["It is a half-metal in HSE06: the majority spin has a gap of 2.75 eV, with the Fermi level about 0.4 eV above the gap's lower edge.", "In r²SCAN it is a half-metal too.", "The remaining notes are on the crystal's structure and ground state.", "The crystal's relaxation moved far from the starting structure.", "The magnetic order is undecided, since the lowest states are too close to rank with confidence."]}, "run_times": {"this_property": ["HSE06 single point with band energies, 2 runs (12 atoms, 135 k-points, bands at 12 k-points, spin-polarised): 8.3 to 13 min each on 16 vCPUs (AMD EPYC).", "PBEsol+U single point, 2 runs (12 atoms, 15 k-points, spin-polarised): 8 to 12 s each on 4 vCPUs (AMD EPYC).", "PBEsol+U search for the lowest filling of the orbitals (12 atoms, 15 k-points, spin-polarised, light settings): 10 s on 4 vCPUs (AMD EPYC).", "Together these used 5.7 vCPU-hours."]}}